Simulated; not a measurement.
{"step": "SiHN(CH3)2* → N(CH3)2* + SiH*", "face": "hexagonal MoSi₂(10-11)", "about": "Part of a network of reactions for the thermal atomic layer deposition of MoSi2 on itself. The slab was cut from the crystal at rev-vdW-DF2's lattice (a = 4.612, c = 6.600 Å), and is 6.8 Å thick, with its lowest 45% of atoms held and Si outermost. In rev-vdW-DF2 it had the lowest surface energy, by only 0.7%, of 24 endings of 6 low-index faces that aren't polar, each in its smallest cell, at chemical potentials midway between those of the film's equilibria with its two neighbouring solids. In rev-vdW-DF2's tests of this slab with Cl, CO and an adatom, a finer k-mesh than the energies' moved an energy of adsorption by up to 0.02 eV (1.5%), a wider cell (where the site was the same) by 0.02 eV (1.3%), and more held layers by 0.03 eV (2.0%), where the percentages are of those energies' mean size. The solid MoSi2 of a cycle's reactions is the usual form, against which this one's static energy is +0.028 eV an atom in rev-vdW-DF2. The film is taken to be this form of the crystal, though it may grow in another, or be amorphous.", "method": "Plane-wave PAW DFT in our DFT code. rev-vdW-DF2 made the structures and vibrations, from starts that learned potentials proposed, and r²SCAN+rVV10, optB88-vdW and RPBE are single points on those structures. optB88-vdW is close kin to rev-vdW-DF2, so their agreement shows little, and RPBE has no dispersion, so it binds large fragments too weakly. A star marks what is adsorbed. Each fragment is alone in its cell on a clean face, where a film that grows is crowded and rough. Energies are electronic, with no zero-point energy unless they say so. The slab is Mo18Si42, with its lowest 27 atoms held, in a cell of 1.07 nm² by 22.5 Å, with a dipole correction. Its k-mesh is 2×2 shifted for structures and 3×3 for energies, which are extrapolated from a Gaussian smearing of 0.2 eV. Each energy had a search for lower electronic states. rev-vdW-DF2's also tested for a magnet, and the other methods have spin only where it found one. Wavenumbers are with the slab held still, so by the reduced mass the stretch of a bond to one of its atoms is too low, by up to about half where that atom is much the lighter. Reactants and products are each at their lowest found, and apart, from runs that aren't among those timed here. Atoms count as bonded within 1.22 times the sum of their covalent radii plus 0.1 Å, and hollows of different stacking aren't told apart.", "search": "The learned potential PET-MAD began 18 scans and 40 guesses with the bonds half made, and refined the lowest, which it also tried at 24 other places. Another learned potential climbed from 32 copies of the lowest tops. DFT tried 3 of the lowest paths, and a lower one may exist. Moves between sites and conformers are taken to be faster than the step. One calculator jumped between all these structures, which is the likely cause of any warning on its trajectory's energy.", "known_errors": ["Against 15 barriers of small molecules on Ru, Rh, Ir and NiAl, derived from measurements (three are those of functionals that match molecular beams, one of them RPBE), the mean absolute error was 0.41 eV (46% of the mean size) in rev-vdW-DF2, 0.50 (55%) in r²SCAN+rVV10, 0.35 (39%) in optB88-vdW and 0.16 (18%) in RPBE. On average rev-vdW-DF2 put the 7 from the gas 0.56 eV (77%) too low, the 5 splittings on the surface 0.29 eV (31%) too low and the 3 recombinations 0.28 eV (22%) too high. In rev-vdW-DF2, 29 differences between them of over 0.2 eV (0.87 on average) were 58% off, and 86% had the right sign. So rev-vdW-DF2 missed our pass mark (0.2 eV and 25%, with differences under 50% off and 85% right in sign). RPBE met it. Trends between faces are barely tested. No measured case had a halogen, a precursor or a large ligand, or was on Mo or a silicide.", "A random 162 steps were searched again on PET-MAD alone, about three times as hard and from another seed. In rev-vdW-DF2 its top was over 0.1 eV lower (about 14% of a typical barrier) in 24, and that much higher in 11. Only 10 of the lower ones were converged saddles that lead to the products, and those were at most 0.5 eV lower.", "As a test of the program alone, VASP made r²SCAN+rVV10 single points on the same structures for 1099 steps of smaller fragments without spin. Its barriers differed from our DFT code's by a mean 0.004 eV (0.6% of their mean size), and by at most 0.03."], "outcome": "The top is a saddle that was converged on DFT's forces, with a negative curvature along its mode. DFT relaxations from its two sides gave the structures before and after it. Those could stop at 0.05 eV/Å, so either may be a shelf and no true minimum.", "top_above_the_reactants_eV": {"rev-vdW-DF2": 0.53, "r²SCAN+rVV10": 0.58, "optB88-vdW": 0.53, "RPBE": 0.33, "range": "0.25 eV, 51% of their mean size (0.05 eV without RPBE)"}, "reaction_energy_eV": {"rev-vdW-DF2": -0.05, "r²SCAN+rVV10": -0.11, "optB88-vdW": -0.03, "RPBE": -0.17, "range": "0.14 eV, of values near zero (0.08 eV without RPBE)", "signs": "too near zero to tell"}, "rates": {"about": "By transition-state theory, at kT/h over the highest in free energy of the top and the two sides, with no tunnelling, diffusion or count of equivalent paths. Where two fragments meet, a constant is per site, and is to be multiplied by both coverages. The adsorbate's atoms vibrate harmonically on a rigid slab, with imaginary modes and those under 50 cm⁻¹ raised to that, which understates the entropy of what is loosely bound.", "°C": [200, 300, 400], "forward": {"rev-vdW-DF2_zero_point_change_to_the_top_eV": -0.05, "rev-vdW-DF2_prefactor_over_the_top_at_300_°C_per_s": "1.8e+13", "log10_rate_constant_per_s": {"rev-vdW-DF2": [8.1, 9.0, 9.7], "r²SCAN+rVV10": [7.6, 8.6, 9.4], "optB88-vdW": [8.1, 9.0, 9.7], "RPBE": [10.3, 10.8, 11.2], "range": [2.7, 2.2, 1.8], "range_without_RPBE": [0.5, 0.4, 0.3]}}, "backward": {"rev-vdW-DF2_zero_point_change_to_the_top_eV": -0.02, "rev-vdW-DF2_prefactor_over_the_top_at_300_°C_per_s": "5.4e+12", "log10_rate_constant_per_s": {"rev-vdW-DF2": [6.7, 7.8, 8.5], "r²SCAN+rVV10": [5.6, 6.9, 7.7], "optB88-vdW": [6.9, 8.0, 8.7], "RPBE": [7.6, 8.5, 9.2], "range": [2.0, 1.6, 1.5], "range_without_RPBE": [1.3, 1.1, 1.0]}}}, "in_rev-vdW-DF2": {"apart": {"SiHN(CH3)2*": "N to 1 Si; Si to 2 Mo and 3 Si", "N(CH3)2*": "N to 2 Si", "SiH*": "Si to 2 Mo and 3 Si"}, "along_the_path": {"before": {"eV_against_the_top_on_the_structures_mesh": -0.23, "parting_N5–Si10_Å": 1.98, "bonded": "N to 1 Si; Si to 2 Mo and 2 Si"}, "top": {"eV_against_the_top_on_the_structures_mesh": 0.0, "parting_N5–Si10_Å": 2.58, "bonded": "N to 1 Si; Si to 2 Mo and 3 Si"}, "after": {"eV_against_the_top_on_the_structures_mesh": -0.64, "parting_N5–Si10_Å": 3.79, "bonded": "N to 2 Si; Si to 2 Mo and 3 Si"}}, "at_the_top": {"bonds_to_the_slab_Å": {"N5–Si(s)": [1.79], "Si10–Si(s)": [2.54, 2.58, 2.78], "Si10–Mo(s)": [2.55, 2.59]}, "own_bonds_Å": {"C1–N5": 1.46, "N5–C6": 1.46, "Si10–H11": 1.5}, "bader_charge_e": -0.62, "bader_charges_e": {"C1": 0.32, "N5": -1.38, "C6": 0.32, "Si10": 0.65}, "work_function_eV": {"clean": 5.07, "with_it": 4.39}, "d_band_centre_of_the_bonded_atoms_when_clean_eV": -0.19, "largest_move_of_a_slab_atom_Å": 0.17, "wavenumbers_cm-1": "32i 83 119 161 187 220 226 268 279 286 322 508 526 661 913 1033 1062 1110 1141 1222 1382 1404 1411 1427 1430 1450 2088 2890 2894 2951 2954 2987 2994", "structure_Å": "C1 0.00 0.00 2.55; H2 -0.13 -0.90 1.93; H3 -1.00 0.34 2.87; H4 0.59 -0.25 3.44; N5 0.70 1.03 1.78; C6 1.02 2.21 2.58; H7 1.64 2.91 1.99; H8 0.11 2.74 2.90; H9 1.58 1.90 3.48; Si10 2.88 0.59 0.47; H11 3.47 0.52 1.85; Si(s) 0.41 1.16 0.02; Mo(s) 4.01 -0.27 -1.69; Mo(s) 2.60 2.53 -1.16; Si(s) 5.07 1.96 -0.56; Si(s) 1.87 -1.50 -0.55"}}, "run_times": ["a search for a fragment's poses with the learned potential PET-MAD (71 atoms): 404 s on 16 vCPUs (AMD EPYC).", "a search for a step's saddles with the learned potential PET-MAD (71 atoms): 658 s on 16 vCPUs (Intel Xeon).", "rev-vdW-DF2 search for a saddle and its ends in our DFT code, with the learned potential PET-MAD choosing the steps (71 atoms): 461 s on 16 vCPUs (AMD EPYC).", "rev-vdW-DF2 relaxation of a slab in our DFT code (60 atoms): 35 s on 16 vCPUs (Intel Xeon).", "rev-vdW-DF2 single point on a slab in our DFT code, with a search for lower electronic states, 3 runs (60 to 71 atoms): 17 to 217 s each on 16 vCPUs (AMD EPYC, Intel Xeon).", "r²SCAN+rVV10 single point on a slab in our DFT code, with a search for lower electronic states, 2 runs (60 to 71 atoms): 61 to 94 s each on 16 vCPUs (AMD EPYC, Intel Xeon).", "optB88-vdW single point on a slab in our DFT code, with a search for lower electronic states, 2 runs (60 to 71 atoms): 37 to 101 s each on 16 vCPUs (AMD EPYC, Intel Xeon).", "RPBE single point on a slab in our DFT code, with a search for lower electronic states, 2 runs (60 to 71 atoms): 26 to 34 s each on 16 vCPUs (AMD EPYC, Intel Xeon).", "searches for saddles and their ends with a learned potential, and not DFT (71 atoms): 30 s on one shared H100.", "rev-vdW-DF2 force constants of an adsorbate by finite differences in our DFT code, 2 runs (71 atoms): 178 to 1,087 s each on 16 vCPUs (AMD EPYC, Intel Xeon)."]}